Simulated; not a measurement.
{"formula": "Cr4SnSe8", "space_group": "F-43m", "property": "lattice thermal conductivity", "of": {"temperature_K": 600}, "method": {"name": "the phonons' Boltzmann equation with three-phonon, four-phonon and isotope scattering but none by electrons or spins, and wave-like tunnelling between branches, on forces from r²SCAN", "program": "The DFT code, phono3py 4.13 and FourPhonon 1.3, with our own scripts for the force constants", "known_error": "In our test on six metals, against the lattice's part in published calculations that have the electrons' scattering, three came within 15% and three were about 2 to 4 times too high, and four carbides and nitrides that we checked for their high values were 4 to 9 times too high."}, "notes": ["The crystal is taken as perfectly ordered, and any mixing of its elements on one kind of site, as in a solid solution, would usually lower the conductivity, and greatly if their masses differ widely.", "The conductivity is a mean over directions, for the perfect lattice as it is at 0 K, whether or not that survives to this temperature.", "The force constants were fitted to the forces in 60 randomly displaced supercells, without the long-range forces of Born charges, which need a gap.", "The forces are those of the ferromagnetic state that was calculated, at 0 K. Heat that the spins carry is left out, and so is their scattering of phonons. That scattering would lower the lattice's part, above all where the spins are disordered.", "In r²SCAN the crystal has no gap, or one of under 0.1 eV. Heat that electrons carry, which is most of a good metal's, is left out, and so is their scattering of phonons. In our test, InAs, InSb and black phosphorus, whose calculated gaps are under 0.1 eV, came within 13% of their measured conductivities. Cu, TiC and θ-TaN came within 15% of the lattice's part in published calculations that have that scattering, but W was 4 times as high. Al was about 2 to 3.5 times as high as published even without it. TiN, HfN, TaC and NbC, which were checked for their high values, were 4 to 9 times as high as published lattice parts.", "The strongest bonds set the cubic forces' share, which says little of a loosely held atom.", "The carriers' medians are weighted by the heat that each mode carries, and that of the free path needn't be the product of the other two. These medians follow whichever modes still carry the heat, so more scattering can raise them.", "Branches are counted from the lowest at each wavevector.", "The phonons' mesh has 729 wavevectors, and a listed mode's share of the heat is that of all its equivalent wavevectors together. The modes nearest Γ also stand for the longer waves that the mesh misses, so their shares, and those of the lowest frequencies, depend on the mesh.", "Tunnelling between branches is in the conductivity, and is left out of the shares of the heat and of the medians.", "An element's sites are numbered in the order in which the structure lists them.", "The heat capacity and the diffusivity too are the vibrations' alone.", "The supercells' electrons are smeared by 0.2 eV, which weakens any anomaly that comes from the Fermi surface.", "Wavevectors q are in the reciprocal axes of the conventional cell.", "The values leave out spin–orbit coupling.", "The remaining notes are on the crystal's structure and ground state.", "Without a U, r²SCAN can turn an insulating sulfide or selenide with moments into a metal, as r²SCAN did GaV₄S₈ in our tests, though most such metals had no gap in HSE06 either.", "r²SCAN can give a metal moments that are too large, or that the real one lacks, and can choose the wrong order."], "caution": "The crystal's structure or ground state is in some doubt; see the notes after the results.", "structure": {"cell": {"a": 10.675}, "sites": [["Cr", "16e", 0.3836, 0.3836, 0.3836], ["Sn", "4a", 0, 0, 0], ["Se", "16e", 0.1392, 0.1392, 0.1392], ["Se", "16e", 0.6156, 0.6156, 0.6156]], "relaxed_in": "r²SCAN", "starting_structure": "a calculated one, made by putting other elements into a structure from the Materials Project or the Crystallography Open Database and relaxing it with the learned potential PET-OMat"}, "values": {"conductivity_W_per_m_K": 3.4, "isotopically_pure_conductivity_W_per_m_K": 3.4, "conductivity_in_100_nm_grains_W_per_m_K": 2.1, "frequency_below_which_heat_is_carried_in_100_nm_grains_cm-1": {"50%": 46, "90%": 94}, "percent_of_heat_by_the_lowest_three_branches_in_100_nm_grains": 81, "lattice_thermal_diffusivity_mm2_per_s": 1.9, "isochoric_heat_capacity_MJ_per_m3_K": 1.74, "heat_carriers": {"median_free_path_nm": 45, "median_speed_km_per_s": 2.0, "median_lifetime_ps": 17, "percent_of_heat_capacity_that_carries_half_the_heat": 0.84}, "frequency_below_which_heat_is_carried_cm-1": {"50%": 38, "90%": 78}, "percent_of_heat_by_frequency_cm-1": {"0 to 20": 16, "20 to 30": 22, "30 to 40": 13, "40 to 50": 19, "50 to 60": 12, "60 to 70": 6, "70 to 80": 3, "80 to 90": 2, "90 to 100": 3, "over 100": 5}, "percent_of_heat_by_branch": {"1": 26, "2": 36, "3": 26, "4": 1, "5": 2, "6": 1, "7 to 39": 7}, "modes_that_carry_the_most_heat": [{"branch": 3, "at": "q = (1/9, 1/9, 1/9)", "equivalent_wavevectors": 8, "frequency_cm-1": 25, "speed_km_per_s": 4.1, "lifetime_ps": 53, "percent_of_heat": 7.3}, {"branch": 1, "at": "q = (1/9, 1/9, 1/9)", "equivalent_wavevectors": 8, "frequency_cm-1": 12, "speed_km_per_s": 2.0, "lifetime_ps": 160, "percent_of_heat": 5.3}, {"branch": 2, "at": "q = (1/9, 1/9, 1/9)", "equivalent_wavevectors": 8, "frequency_cm-1": 12, "speed_km_per_s": 2.0, "lifetime_ps": 160, "percent_of_heat": 5.3}, {"branch": 3, "at": "q = (1/3, 1/9, 1/9)", "equivalent_wavevectors": 24, "frequency_cm-1": 44, "speed_km_per_s": 3.6, "lifetime_ps": 16, "percent_of_heat": 3.8}, {"branch": 2, "at": "q = (2/9, 2/9, 0)", "equivalent_wavevectors": 12, "frequency_cm-1": 24, "speed_km_per_s": 2.4, "lifetime_ps": 62, "percent_of_heat": 3.4}, {"branch": 2, "at": "q = (1/3, 1/9, 1/9)", "equivalent_wavevectors": 24, "frequency_cm-1": 26, "speed_km_per_s": 2.1, "lifetime_ps": 40, "percent_of_heat": 3.3}, {"branch": 3, "at": "q = (2/9, 0, 0)", "equivalent_wavevectors": 6, "frequency_cm-1": 26, "speed_km_per_s": 3.6, "lifetime_ps": 40, "percent_of_heat": 3.1}, {"branch": 1, "at": "q = (1/3, 1/9, 1/9)", "equivalent_wavevectors": 24, "frequency_cm-1": 25, "speed_km_per_s": 2.3, "lifetime_ps": 30, "percent_of_heat": 2.9}], "heat_capacity_weighted_anharmonic_linewidth_percent_of_frequency": 2.1, "cubic_forces_at_classical_thermal_displacements_percent_of_harmonic": 25, "four_phonon_percent_of_heat_carrying_phonons_scattering": 7, "tunnelling_percent_of_conductivity": 5}, "ground_state": {"method": "r²SCAN", "program": "dft", "energy_above_hull_meV_per_atom": 5, "magnetic_order": "ferromagnetic", "kind_of_order_is_decided_in_this_method": false}, "notes_on_the_results": {"notes": ["The conductivity would be 7% higher without four-phonon scattering, and 1% lower in the relaxation-time approximation.", "Our own correction for the longest sound waves, which phono3py's mesh samples poorly, gives 12% of the conductivity.", "The grains' walls are taken to scatter every phonon. The conductivity in grains includes 0.15 W/(m K) of tunnelling, which was calculated again with the walls' scattering added to the modes' widths.", "Tunnelling isn't calculated again for the mean values without four-phonon scattering and with one isotope of each element, but is held at 0.17 W/(m K).", "By the fitted force constants, the lowest optical mode at Γ is 86 cm⁻¹, with 48% of its kinetic energy on Se (33% on Se1 and 16% on Se2) and 42% on Sn; and the lowest mode of the waves that double the cell, at L, is 43 cm⁻¹, moving the atoms mostly across the wavevector, with 68% of its kinetic energy on Se (37% on Se2 and 32% on Se1) and 23% on Cr. A mode can be low because its atoms are heavy, so these shares needn't show which atom is held most loosely.", "A separate calculation of its harmonic spectrum, by frozen waves, found no imaginary mode at its own wavevectors.", "The remaining notes are on the crystal's structure and ground state.", "The magnetic order is undecided, since the lowest states are too close to rank with confidence.", "Spin–orbit coupling takes the ground state's density of states at the Fermi level from 0.14 to 0.00 per eV per atom."]}, "run_times": {"this_property": ["Drawing of randomly displaced supercells: 1 s on 4 vCPUs (AMD EPYC).", "r²SCAN single point, 64 runs (spin-polarised): from 44 s (39 atoms, 24 k-points) to 3.2 min (65 atoms, 30 k-points) on 16 vCPUs, summing to 98 min.", "phono3py and FourPhonon, phonon Boltzmann transport with three-phonon scattering and randomly sampled four-phonon processes, after a fit of force constants to given forces (13 atoms, 729 three-phonon q-points): 59 s on 16 vCPUs (Intel Xeon).", "Together these used 26 vCPU-hours."]}}